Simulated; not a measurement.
{"formula": "CdPd(CN)6", "space_group": "Fm-3m", "property": "Bader charges", "method": {"name": "r²SCAN, with Bader's analysis of the density", "program": "our DFT code", "known_error": "In our tests on over 100 crystals, our DFT code's and VASP's mean charges of an element differed by 0.01 e in the median, and by about 0.3 e at most, in perchlorates, where our DFT code's match a calculation with all the electrons."}, "notes": ["A Bader charge is not an oxidation state: in a salt it's usually smaller, and in an alloy it also counts how the atoms share the space.", "Our own script averages the atoms' charges, and gives any maximum of the density on a bond between two like atoms of a non-metal or metalloid to those atoms.", "The remaining notes are on the crystal's structure and ground state.", "The gap in r²SCAN is typically 20 to 30% too narrow, by our tests."], "values": {"mean_charges_e": {"Cd": 1.45, "Pd": 1.01, "C": 0.95, "N": -1.36}, "mean_basin_volumes_Å3": {"Cd": 14.8, "Pd": 12.4, "C": 11.3, "N": 21.3}}, "structure": {"cell": {"a": 10.968}, "sites": [["Cd", "4a", 0, 0, 0], ["Pd", "4b", 0.5, 0.5, 0.5], ["C", "24e", 0.3173, 0, 0], ["N", "24e", 0.2123, 0, 0]], "relaxed_in": "r²SCAN", "starting_structure": "a calculated one from the Materials Project"}, "ground_state": {"method": "r²SCAN", "program": "our DFT code", "energy_above_hull_meV_per_atom": 529, "magnetic_order": "none"}, "notes_on_the_results": {"notes": ["The basins leave out 32% of the cell, where the density is under 0.001 electrons per bohr³."]}, "run_times": {"this_property": ["Our DFT code, r²SCAN single point with Bader charges (14 atoms, 5×5×5 k-mesh): 18 s on 4 vCPUs (Intel Xeon)."]}}